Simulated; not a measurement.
{"formula": "Y2VO5", "space_group": "C2/c", "property": "Bader charges", "method": {"name": "r²SCAN+U (U = 1 eV on V), with Bader's analysis of the density", "program": "our DFT code", "known_error": "In our tests on over 100 crystals, our DFT code's and VASP's mean charges of an element differed by 0.01 e in the median, and by about 0.3 e at most, in perchlorates, where our DFT code's match a calculation with all the electrons."}, "notes": ["Sites are numbered by element in the order of the structure's list, and are given only where an element's atoms differ by 0.05 e or more.", "A Bader charge is not an oxidation state: in a salt it's usually smaller, and in an alloy it also counts how the atoms share the space.", "Our own script averages the atoms' charges, and gives any maximum of the density on a bond between two like atoms of a non-metal or metalloid to those atoms.", "The remaining notes are on the crystal's structure and ground state.", "r²SCAN+U can choose the wrong magnetic order, or give one to a crystal that really has none.", "A U can give moments to a compound with one d electron that really has none, as it does the metal SrVO₃, and VO₂, whose ions really pair."], "caution": "The crystal's structure or ground state is in some doubt; see the notes after the results.", "values": {"mean_charges_e": {"Y": 2.26, "V": 2.09, "O": -1.32}, "charges_of_unlike_sites_e": {"O1": -1.43, "O2": -1.27, "O3": -1.34, "O4": -1.28, "O5": -1.29}, "mean_basin_volumes_Å3": {"Y": 12.7, "V": 8.6, "O": 15.7}}, "structure": {"cell": {"a": 15.082, "b": 6.828, "c": 10.26, "beta": 121.75}, "sites": [["Y", "8f", 0.0326, 0.2396, 0.4557], ["Y", "8f", 0.1339, 0.1417, 0.8328], ["V", "8f", 0.1856, 0.4038, 0.3102], ["O", "8f", 0.0202, 0.1036, 0.903], ["O", "8f", 0.078, 0.515, 0.1473], ["O", "8f", 0.1115, 0.191, 0.3084], ["O", "8f", 0.194, 0.1596, 0.6674], ["O", "8f", 0.2064, 0.4298, 0.9576]], "relaxed_in": "r²SCAN+U (U = 1 eV on V)", "starting_structure": "a calculated one from the Materials Project"}, "ground_state": {"method": "r²SCAN+U", "program": "our DFT code", "energy_above_hull_meV_per_atom": 68, "magnetic_order": "ferromagnetic", "kind_of_order_is_decided_in_this_method": false}, "notes_on_the_results": {"notes": ["The remaining notes are on the crystal's structure and ground state.", "The magnetic order is undecided, since the lowest states are too close to rank with confidence.", "The gap depends on the order: in r²SCAN+U and on the same k-points, another state, with opposed spins and no net moment, has a gap that is 0.10 eV wider."]}, "run_times": {"this_property": ["Our DFT code, r²SCAN+U single point with Bader charges (32 atoms, 96 k-points, spin-polarised): 1.9 min on 16 vCPUs (Intel Xeon)."]}}